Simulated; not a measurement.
{"formula": "K2GdIrO6", "space_group": "Fm-3m", "property": "Mössbauer parameters", "of": {"nucleus": "193Ir"}, "method": {"name": "r²SCAN", "program": "dft", "known_error": "In our tests its isomer shifts missed 7 measured ones by 0.12 mm/s on average, of a range of 2.5, but none was in an alloy."}, "notes": ["The parameters are for atoms at rest. They are calculated with harder PAW data than usual. Velocities are for the γ ray of 73 keV.", "The hyperfine field rests on the calculated magnetic order, leaves out its orbital and dipolar parts, which can be as large, and isn't given as a value. It has hardly been tested at this nucleus, and may be several times off.", "The isomer shift is against Ir metal, from the density at the nucleus by a straight line that is fitted to the measured shifts of 7 sites. So few sites make the known error itself unsure, and five of them are complex ions, which we calculated in salts of our own choice.", "The values leave out spin–orbit coupling.", "The remaining notes are on the crystal's structure and ground state.", "Without a U, r²SCAN can turn an insulating oxide or halide with moments into a metal.", "The magnetic orders were compared without spin–orbit coupling, which is strong on Ir, and can change which is lowest.", "r²SCAN can give a metal moments that are too large, or that the real one lacks, and can choose the wrong order."], "caution": "The crystal's structure or ground state is in some doubt; see the notes after the results.", "structure": {"cell": {"a": 8.302}, "sites": [["K", "8c", 0.25, 0.25, 0.25], ["Gd", "4a", 0, 0, 0], ["Ir", "4b", 0.5, 0.5, 0.5], ["O", "24e", 0.2721, 0, 0]], "relaxed_in": "r²SCAN", "starting_structure": "a guess, made by putting other elements into another crystal's structure, and relaxing or resizing it with learned potentials"}, "values": {"sites": {"Ir": {"isomer_shift_mm_per_s": 1.64, "quadrupole_splitting_mm_per_s": 0, "contact_hyperfine_field_T": null}}}, "ground_state": {"method": "r²SCAN", "program": "dft", "energy_above_hull_meV_per_atom": 0, "magnetic_order": "ferrimagnetic", "kind_of_order_is_decided_in_this_method": false}, "notes_on_the_results": {"notes": ["At Ir the calculation gives a contact hyperfine field of +68.3 T, counted as positive along the crystal's net spin moment.", "By Löwdin's projections, Ir's d orbitals hold 6.43 electrons. These counts move charge from anions to cations, so they compare only between sites with like neighbours, and to about 0.03 electron.", "The remaining notes are on the crystal's structure and ground state.", "The magnetic order is undecided, since the lowest states are too close to rank with confidence."]}, "run_times": {"this_property": ["r²SCAN single point with electric field gradients, 2 runs (10 atoms, spin-polarised, 800 eV cutoff): 34 s (11×11×11 k-mesh) and 53 s (14×14×14 k-mesh) on 16 vCPUs (AMD EPYC).", "r²SCAN single point (10 atoms, 864 k-points, spin-polarised): 95 s on 4 vCPUs (Intel Xeon).", "Together these used 30 vCPU-minutes."]}}